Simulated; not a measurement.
{"formula": "NaAgBe2Cl6", "space_group": "C2/c", "property": "relaxed structure and formation energy", "method": {"name": "r²SCAN", "program": "dft", "known_error": "On oxides and halides in our tests, it missed measured formation enthalpies by 0.07 eV per atom and volumes by 1% on average. Its competing phases and elements may have used any of our builds. Put on one zero, their energies agreed within 0.13 meV per atom in nine of ten, but about one magnetic run in fifty ended in another state."}, "notes": ["A learned potential took the relaxation's first steps, and DFT finished it. No distortion of lower symmetry was looked for, except any that an order of spins or orbitals brings, so the crystal may be unstable against one.", "The hull is built from a list of measured and predicted phases of these elements, in the same method. Most of those were relaxed by a learned potential and then loosely by DFT, which in a few left the potential's cell as it was.", "In our tests the cohesive energies of 22 transition metals missed by 0.4 eV per atom on average, and a compound carries its elements' errors in proportion.", "A label such as Cl1 counts that element's sites, in the structure's order.", "The formation energy is relative to bcc Na, fcc Ag, hcp Be and Cl₂ molecules.", "Our list of phases has no other structure of this formula, so none was compared.", "r²SCAN puts Cu's and Ag's filled d levels too high, so such a compound's gap is typically 1 to 2 eV too narrow, and can close."], "structure": {"cell": {"a": 12.208, "b": 11.625, "c": 6.218, "beta": 101.93}, "sites": [["Na", "4e", 0, 0.2103, 0.25], ["Ag", "4e", 0, 0.6039, 0.25], ["Be", "8f", 0.2071, 0.0831, 0.7853], ["Cl", "8f", 0.1254, 0.4118, 0.1581], ["Cl", "8f", 0.1377, 0.2265, 0.6507], ["Cl", "8f", 0.1496, 0.0558, 0.0781]], "relaxed_in": "r²SCAN", "before_relaxation": {"source": "a calculated one from the Alexandria database", "space_group": "C2/c", "cell": {"a": 12.347, "b": 11.993, "c": 6.26, "beta": 103.21}, "sites": [["Na", "4e", 0, 0.2068, 0.25], ["Ag", "4e", 0, 0.6103, 0.25], ["Be", "8f", 0.2096, 0.0816, 0.7871], ["Cl", "8f", 0.1234, 0.412, 0.1533], ["Cl", "8f", 0.1392, 0.2214, 0.6537], ["Cl", "8f", 0.1527, 0.0526, 0.0752]]}}, "values": {"formation_energy_eV_per_atom": -1.521, "energy_above_hull_meV_per_atom": 24, "cohesive_energy_eV_per_atom": 3.45, "band_gap_eV": 4.21, "gap_is_direct": true, "least_direct_gap_eV": 4.21, "density_g_per_cm3": 2.78, "volume_Å3_per_atom": 21.58, "magnetic_order": "none", "dimensions_of_bonding": 3, "is_polar": false, "nearest_neighbours_Å": {"Be–Cl": 1.98, "Ag–Cl": 2.68, "Na–Cl": 2.71}, "neighbours": {"Na": "6 Cl (2 at 2.71 and 4 at 2.92 Å) [NaCl₆ octahedron, angles 73 to 104°]", "Ag": "6 Cl (2 at 2.68, 2 at 2.74 and 2 at 2.83 Å) [AgCl₆ octahedron, angles 76 to 98°]", "Be": "4 Cl at 1.98 to 2.11 Å [BeCl₄ tetrahedron]", "Cl1": "1 Be at 2.00 Å, 2 Ag at 2.68 and 2.83 Å and 1 Na at 2.92 Å", "Cl2": "1 Be at 1.98 Å, 1 Na at 2.71 Å and 1 Ag at 2.74 Å", "Cl3": "2 Be at 2.09 and 2.11 Å (121° apart) and 1 Na at 2.92 Å"}, "shortest_distances_of_other_pairs_Å": {"Be–Be": 3.66, "Na–Ag": 3.79, "Ag–Ag": 3.94}, "lowest_mixture_of_other_formulas": [{"formula": "BeCl2", "space_group": "I4_1/acd", "share_of_atoms": 0.45, "formation_energy_eV_per_atom": -1.651, "structure_is_from": "the Materials Project"}, {"formula": "Na2BeCl4", "space_group": "Pnma", "share_of_atoms": 0.35, "formation_energy_eV_per_atom": -1.925, "structure_is_from": "the Materials Project"}, {"formula": "AgCl", "space_group": "Fm-3m", "share_of_atoms": 0.2, "formation_energy_eV_per_atom": -0.642, "structure_is_from": "the Materials Project"}], "energy_above_that_mixture_meV_per_atom": 24}, "notes_on_the_results": {"notes": ["Through its 6 Cl, Na shares edges with 3 Ag, and corners with 8 Be. Through its 6 Cl, Ag shares edges with 3 Na and 2 Ag, and corners with 6 Be. Through its 4 Cl, Be shares corners with 4 Na, 3 Ag and 2 Be (Be–Cl–Be 121°).", "No moments survive from a start with parallel spins.", "The band gap is direct, at Γ. The valence bands are as high at a point near k = (0.33, 0.2, −0.33), to within 0.01 eV. Here k is in the reciprocal axes of the conventional cell."]}, "run_times": {"relaxation_and_ground_state": ["The learned potential PET-MAD, first guess at the structure, which DFT may not use (20 atoms): 11 s on 4 vCPUs (AMD EPYC).", "r²SCAN single point (20 atoms, 24 k-points, spin-polarised): 42 s on 4 vCPUs (Intel Xeon).", "r²SCAN single point (20 atoms, 90 k-points): 13 s on 16 vCPUs (Intel Xeon).", "r²SCAN relaxation (20 atoms, 24 k-points, 5 steps): 5 s on 16 vCPUs (AMD EPYC).", "r²SCAN single point with band energies (20 atoms, 24 k-points, bands at 65 k-points): 6 s on 16 vCPUs (AMD EPYC).", "r²SCAN single point with band energies (20 atoms, 24 k-points, bands at 15 k-points): 24 s on 4 vCPUs (Intel Xeon).", "Together these used 12 vCPU-minutes."]}}